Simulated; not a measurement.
{"material": "amorphous Zr₀.₈Y₀.₂O₁.₉ on 4H-SiC", "family": "amorphous insulators on GaN and silicon carbide", "design": {"channel": "4H-SiC", "host": "Zr", "guest": "Y", "share": 0.2, "nitrogen": 0}, "what": "one periodic stack of amorphous Zr₀.₈Y₀.₂O₁.₉ and 4H-SiC(0001), with two interfaces", "formula": "Y6Zr24C120H24O69Si120", "method": "Quenched from the melt with the learned potential PET-MAD, and partly relaxed in r²SCAN with the channel's inner planes held. The barriers use this stack's line-up, HSE06 edges for the channel, and dielectric-dependent PBE0 edges for the vibrating glass. The channel is two mirrored halves, whose backs are capped with hydrogen and face each other across a gap.", "check_against_measurements": {"summary": "Barriers for holes were compared with 18 photoemission values from three groups, mostly of simple oxides on GaN. A change of insulator within one group's values was 0.63 eV off, against 1.03 eV for predicting no change, but among the metal oxides alone it was hardly better than predicting no change. Barriers for electrons failed the same check (1.6 eV off, no better than no change), and oxynitrides, the interface's own dipole and the other properties are unchecked.", "properties": {"barrier for holes": {"bar": "missed, with an error in a change of 0.63 eV, where 0.5 was allowed and predicting no change gives 1.03", "least_change_taken_as_resolved": "0.65 eV"}}, "failed": {"barrier for electrons": "an error in a change of 1.63 eV, against a bar of 0.50 and 1.60 for predicting no change"}}, "known_limit": "Against 12 measured cases on GaN and SiC, ten of this method's conduction edges were within about 0.8 eV, as often high as low. MgO's was about 3 eV too low, and that of an oxide of Al and Ti 1.5 eV too high. So a change in the barrier for electrons between insulators was no better than predicting none.", "caveats": ["By our own rule, a cell is partly crystallised if its cations' strongest Bragg peak is over half a perfect crystal's. Glassy ones have 0.15 to 0.4 of it, and some lie between.", "The hybrid's gaps of these glasses can miss those of real films by about 2 eV either way. Silica's is 9.9 eV against a measured 8.9 (Afanas'ev and Stesmans, 2000), and MgO's barriers on GaN are 2.3 eV for holes and 0.1 for electrons, against a measured 1.2 and 2.8 (Supardan and colleagues, 2019)."], "quench_ps": 13.8, "partly_crystallised": false, "strongest_bragg_peak_of_the_cations": 0.406, "barriers_ev": {"electrons": 0.099, "holes": 2.359}, "r2scan_gap_at_one_k_point_ev": 2.611, "largest_force_left_ev_angstrom": 0.073, "structure_from_learned_potential": {"lattice_angstrom": [[9.228, 5.328, 0.0], [-9.228, 5.328, 0.0], [0.0, 0.0, 43.695]], "sites_fractional": [["Si", 1.0, 0.5049, 0.6271], ["Si", 0.1666, 0.8356, 0.6281], ["Si", 0.0055, 0.0053, 0.6275], ["Si", 0.172, 0.3352, 0.6266], ["Si", 0.3328, 0.6689, 0.6266], ["Si", 0.3375, 0.1717, 0.627], ["Si", 0.5039, 0.5082, 0.6286], ["Si", 0.6684, 0.8399, 0.6256], ["Si", 0.5017, 0.0025, 0.6269], ["Si", 0.6666, 0.336, 0.6281], ["Si", 0.8326, 0.6733, 0.628], ["Si", 0.8386, 0.1724, 0.627], ["C", 0.1667, 0.6702, 0.6129], ["C", 0.3343, 0.0021, 0.6135], ["C", 0.1706, 0.1692, 0.6121], ["C", 0.3372, 0.5044, 0.613], ["C", 0.4994, 0.8361, 0.6123], ["C", 0.5027, 0.3396, 0.6137], ["C", 0.6677, 0.6714, 0.6126], ["C", 0.8379, 0.0056, 0.613], ["C", 0.6685, 0.1701, 0.6132], ["C", 0.8321, 0.5038, 0.6139], ["C", 0.001, 0.8358, 0.6133], ["C", 0.0039, 0.3388, 0.613], ["Si", 0.1665, 0.6673, 0.5696], ["Si", 0.3331, 0.0001, 0.5698], ["Si", 0.1673, 0.1668, 0.5694], ["Si", 0.3343, 0.5008, 0.5697], ["Si", 0.4996, 0.8337, 0.5693], ["Si", 0.5004, 0.3347, 0.57], ["Si", 0.6667, 0.667, 0.5696], ["Si", 0.8345, 0.0011, 0.5696], ["Si", 0.6668, 0.1673, 0.5698], ["Si", 0.8328, 0.5006, 0.57], ["Si", 0.0001, 0.8336, 0.5699], ["Si", 0.0006, 0.3343, 0.5697], ["C", 0.1667, 0.5, 0.5553], ["C", 0.3333, 0.8333, 0.5553], ["C", 0.1667, 1.0, 0.5553], ["C", 0.3333, 0.3333, 0.5553], ["C", 0.5, 0.6667, 0.5553], ["C", 0.5, 0.1667, 0.5553], ["C", 0.6667, 0.5, 0.5553], ["C", 0.8333, 0.8333, 0.5553], ["C", 0.6667, 1.0, 0.5553], ["C", 0.8333, 0.3333, 0.5553], ["C", 0.0, 0.6667, 0.5553], ["C", 0.0, 0.1667, 0.5553], ["Si", 0.1667, 0.5, 0.5119], ["Si", 0.3333, 0.8333, 0.5119], ["Si", 0.1667, 1.0, 0.5119], ["Si", 0.3333, 0.3333, 0.5119], ["Si", 0.5, 0.6667, 0.5119], ["Si", 0.5, 0.1667, 0.5119], ["Si", 0.6667, 0.5, 0.5119], ["Si", 0.8333, 0.8333, 0.5119], ["Si", 0.6667, 1.0, 0.5119], ["Si", 0.8333, 0.3333, 0.5119], ["Si", 0.0, 0.6667, 0.5119], ["Si", 0.0, 0.1667, 0.5119], ["C", 0.1667, 0.6667, 0.4975], ["C", 0.3333, 0.0, 0.4975], ["C", 0.1667, 0.1667, 0.4975], ["C", 0.3333, 0.5, 0.4975], ["C", 0.5, 0.8333, 0.4975], ["C", 0.5, 0.3333, 0.4975], ["C", 0.6667, 0.6667, 0.4975], ["C", 0.8333, 0.0, 0.4975], ["C", 0.6667, 0.1667, 0.4975], ["C", 0.8333, 0.5, 0.4975], ["C", 0.0, 0.8333, 0.4975], ["C", 0.0, 0.3333, 0.4975], ["Si", 0.1667, 0.6667, 0.4543], ["Si", 0.3333, 0.0, 0.4543], ["Si", 0.1667, 0.1667, 0.4543], ["Si", 0.3333, 0.5, 0.4543], ["Si", 0.5, 0.8333, 0.4543], ["Si", 0.5, 0.3333, 0.4543], ["Si", 0.6667, 0.6667, 0.4543], ["Si", 0.8333, 0.0, 0.4543], ["Si", 0.6667, 0.1667, 0.4543], ["Si", 0.8333, 0.5, 0.4543], ["Si", 0.0, 0.8333, 0.4543], ["Si", 0.0, 0.3333, 0.4543], ["C", 1.0, 0.5, 0.44], ["C", 0.1667, 0.8333, 0.44], ["C", 0.0, 0.0, 0.44], ["C", 0.1667, 0.3333, 0.44], ["C", 0.3333, 0.6667, 0.44], ["C", 0.3333, 0.1667, 0.44], ["C", 0.5, 0.5, 0.44], ["C", 0.6667, 0.8333, 0.44], ["C", 0.5, 1.0, 0.44], ["C", 0.6667, 0.3333, 0.44], ["C", 0.8333, 0.6667, 0.44], ["C", 0.8333, 0.1667, 0.44], ["Si", 1.0, 0.5, 0.3967], ["Si", 0.1667, 0.8333, 0.3967], ["Si", 0.0, 0.0, 0.3967], ["Si", 0.1667, 0.3333, 0.3967], ["Si", 0.3333, 0.6667, 0.3967], ["Si", 0.3333, 0.1667, 0.3967], ["Si", 0.5, 0.5, 0.3967], ["Si", 0.6667, 0.8333, 0.3967], ["Si", 0.5, 1.0, 0.3967], ["Si", 0.6667, 0.3333, 0.3967], ["Si", 0.8333, 0.6667, 0.3967], ["Si", 0.8333, 0.1667, 0.3967], ["C", 0.1667, 0.6667, 0.3822], ["C", 0.3333, 0.0, 0.3822], ["C", 0.1667, 0.1667, 0.3822], ["C", 0.3333, 0.5, 0.3822], ["C", 0.5, 0.8333, 0.3822], ["C", 0.5, 0.3333, 0.3822], ["C", 0.6667, 0.6667, 0.3822], ["C", 0.8333, 0.0, 0.3822], ["C", 0.6667, 0.1667, 0.3822], ["C", 0.8333, 0.5, 0.3822], ["C", 0.0, 0.8333, 0.3822], ["C", 0.0, 0.3333, 0.3822], ["H", 0.1667, 0.6667, 0.3578], ["H", 0.3333, 0.0, 0.3578], ["H", 0.1667, 0.1667, 0.3578], ["H", 0.3333, 0.5, 0.3578], ["H", 0.5, 0.8333, 0.3578], ["H", 0.5, 0.3333, 0.3578], ["H", 0.6667, 0.6667, 0.3578], ["H", 0.8333, 0.0, 0.3578], ["H", 0.6667, 0.1667, 0.3578], ["H", 0.8333, 0.5, 0.3578], ["H", 0.0, 0.8333, 0.3578], ["H", 0.0, 0.3333, 0.3578], ["Si", 0.9975, 0.5036, 0.9996], ["Si", 0.1655, 0.8352, 0.0001], ["Si", 0.9978, 0.9996, 0.0012], ["Si", 0.1658, 0.3325, 0.9999], ["Si", 0.3282, 0.666, 0.0009], ["Si", 0.3308, 0.1654, 0.0005], ["Si", 0.4987, 0.4999, 0.9988], ["Si", 0.6642, 0.8334, 0.9986], ["Si", 0.4973, 0.9993, 0.999], ["Si", 0.6671, 0.3375, 0.0004], ["Si", 0.8329, 0.6694, 0.9999], ["Si", 0.8291, 0.1656, 0.9989], ["C", 0.1633, 0.6675, 0.0147], ["C", 0.333, 0.0001, 0.0144], ["C", 0.1656, 0.1678, 0.0148], ["C", 0.3314, 0.5, 0.0141], ["C", 0.4972, 0.8335, 0.0138], ["C", 0.4985, 0.3334, 0.0142], ["C", 0.6648, 0.6673, 0.0136], ["C", 0.83, 0.0006, 0.0142], ["C", 0.6641, 0.1668, 0.0135], ["C", 0.8325, 0.5021, 0.0146], ["C", 0.9994, 0.8341, 0.0148], ["C", 0.9978, 0.3341, 0.0129], ["Si", 0.1658, 0.6667, 0.0577], ["Si", 0.3336, 1.0, 0.0576], ["Si", 0.1667, 0.1672, 0.0578], ["Si", 0.3331, 0.4998, 0.0574], ["Si", 0.4997, 0.8336, 0.0573], ["Si", 0.4998, 0.3335, 0.0574], ["Si", 0.6663, 0.6669, 0.0571], ["Si", 0.8324, 1.0, 0.0574], ["Si", 0.6661, 0.1663, 0.0572], ["Si", 0.8334, 0.5005, 0.0577], ["Si", 0.9999, 0.8333, 0.0577], ["Si", 0.9995, 0.3333, 0.0571], ["C", 0.1667, 0.5, 0.0719], ["C", 0.3333, 0.8333, 0.0719], ["C", 0.1667, 1.0, 0.0719], ["C", 0.3333, 0.3333, 0.0719], ["C", 0.5, 0.6667, 0.0719], ["C", 0.5, 0.1667, 0.0719], ["C", 0.6667, 0.5, 0.0719], ["C", 0.8333, 0.8333, 0.0719], ["C", 0.6667, 1.0, 0.0719], ["C", 0.8333, 0.3333, 0.0719], ["C", 0.0, 0.6667, 0.0719], ["C", 0.0, 0.1667, 0.0719], ["Si", 0.1667, 0.5, 0.1152], ["Si", 0.3333, 0.8333, 0.1152], ["Si", 0.1667, 1.0, 0.1152], ["Si", 0.3333, 0.3333, 0.1152], ["Si", 0.5, 0.6667, 0.1152], ["Si", 0.5, 0.1667, 0.1152], ["Si", 0.6667, 0.5, 0.1152], ["Si", 0.8333, 0.8333, 0.1152], ["Si", 0.6667, 1.0, 0.1152], ["Si", 0.8333, 0.3333, 0.1152], ["Si", 0.0, 0.6667, 0.1152], ["Si", 0.0, 0.1667, 0.1152], ["C", 0.1667, 0.6667, 0.1297], ["C", 0.3333, 0.0, 0.1297], ["C", 0.1667, 0.1667, 0.1297], ["C", 0.3333, 0.5, 0.1297], ["C", 0.5, 0.8333, 0.1297], ["C", 0.5, 0.3333, 0.1297], ["C", 0.6667, 0.6667, 0.1297], ["C", 0.8333, 0.0, 0.1297], ["C", 0.6667, 0.1667, 0.1297], ["C", 0.8333, 0.5, 0.1297], ["C", 0.0, 0.8333, 0.1297], ["C", 0.0, 0.3333, 0.1297], ["Si", 0.1667, 0.6667, 0.1729], ["Si", 0.3333, 0.0, 0.1729], ["Si", 0.1667, 0.1667, 0.1729], ["Si", 0.3333, 0.5, 0.1729], ["Si", 0.5, 0.8333, 0.1729], ["Si", 0.5, 0.3333, 0.1729], ["Si", 0.6667, 0.6667, 0.1729], ["Si", 0.8333, 0.0, 0.1729], ["Si", 0.6667, 0.1667, 0.1729], ["Si", 0.8333, 0.5, 0.1729], ["Si", 0.0, 0.8333, 0.1729], ["Si", 0.0, 0.3333, 0.1729], ["C", 1.0, 0.5, 0.1872], ["C", 0.1667, 0.8333, 0.1872], ["C", 0.0, 0.0, 0.1872], ["C", 0.1667, 0.3333, 0.1872], ["C", 0.3333, 0.6667, 0.1872], ["C", 0.3333, 0.1667, 0.1872], ["C", 0.5, 0.5, 0.1872], ["C", 0.6667, 0.8333, 0.1872], ["C", 0.5, 1.0, 0.1872], ["C", 0.6667, 0.3333, 0.1872], ["C", 0.8333, 0.6667, 0.1872], ["C", 0.8333, 0.1667, 0.1872], ["Si", 1.0, 0.5, 0.2305], ["Si", 0.1667, 0.8333, 0.2305], ["Si", 0.0, 0.0, 0.2305], ["Si", 0.1667, 0.3333, 0.2305], ["Si", 0.3333, 0.6667, 0.2305], ["Si", 0.3333, 0.1667, 0.2305], ["Si", 0.5, 0.5, 0.2305], ["Si", 0.6667, 0.8333, 0.2305], ["Si", 0.5, 1.0, 0.2305], ["Si", 0.6667, 0.3333, 0.2305], ["Si", 0.8333, 0.6667, 0.2305], ["Si", 0.8333, 0.1667, 0.2305], ["C", 0.1667, 0.6667, 0.2449], ["C", 0.3333, 0.0, 0.2449], ["C", 0.1667, 0.1667, 0.2449], ["C", 0.3333, 0.5, 0.2449], ["C", 0.5, 0.8333, 0.2449], ["C", 0.5, 0.3333, 0.2449], ["C", 0.6667, 0.6667, 0.2449], ["C", 0.8333, 0.0, 0.2449], ["C", 0.6667, 0.1667, 0.2449], ["C", 0.8333, 0.5, 0.2449], ["C", 0.0, 0.8333, 0.2449], ["C", 0.0, 0.3333, 0.2449], ["H", 0.1667, 0.6667, 0.2694], ["H", 0.3333, 0.0, 0.2694], ["H", 0.1667, 0.1667, 0.2694], ["H", 0.3333, 0.5, 0.2694], ["H", 0.5, 0.8333, 0.2694], ["H", 0.5, 0.3333, 0.2694], ["H", 0.6667, 0.6667, 0.2694], ["H", 0.8333, 0.0, 0.2694], ["H", 0.6667, 0.1667, 0.2694], ["H", 0.8333, 0.5, 0.2694], ["H", 0.0, 0.8333, 0.2694], ["H", 0.0, 0.3333, 0.2694], ["Zr", 0.6315, 0.1878, 0.9335], ["O", 0.8808, 0.3246, 0.7203], ["O", 0.6925, 0.5667, 0.7223], ["Zr", 0.6627, 0.4808, 0.8571], ["Zr", 0.1798, 0.0289, 0.6936], ["O", 0.7595, 0.2364, 0.8976], ["Zr", 0.9587, 0.1145, 0.9331], ["O", 0.7699, 0.4205, 0.7818], ["O", 0.6794, 0.3441, 0.9626], ["Zr", 0.9355, 0.3558, 0.8725], ["O", 0.0715, 0.8148, 0.9065], ["O", 0.2276, 0.4431, 0.7364], ["O", 0.6566, 0.3232, 0.6663], ["O", 0.4929, 0.7226, 0.7178], ["O", 0.7671, 0.5606, 0.8975], ["O", 0.2557, 0.2055, 0.7212], ["O", 0.0827, 0.3219, 0.8471], ["Zr", 0.9487, 0.6137, 0.8082], ["O", 0.1335, 0.7996, 0.8206], ["Zr", 0.2564, 0.6161, 0.7614], ["O", 0.3429, 0.5435, 0.9128], ["O", 0.1294, 0.0575, 0.7727], ["O", 0.3123, 0.5071, 0.7925], ["O", 0.4129, 0.8354, 0.7646], ["Y", 0.1095, 0.4299, 0.6941], ["O", 0.0512, 0.5365, 0.7783], ["O", 0.1608, 0.1089, 0.913], ["O", 0.0454, 0.3026, 0.9077], ["O", 0.4624, 0.3786, 0.7603], ["Zr", 0.9375, 0.8998, 0.7576], ["Zr", 0.69, 0.1792, 0.6923], ["O", 0.8969, 0.7085, 0.7712], ["O", 0.489, 0.4869, 0.962], ["O", 0.3569, 0.8672, 0.9048], ["O", 0.6659, 0.8428, 0.6627], ["O", 0.0276, 0.0142, 0.6644], ["O", 0.2499, 0.0075, 0.8606], ["Zr", 0.661, 0.7155, 0.6956], ["Zr", 0.2658, 0.9885, 0.9284], ["O", 0.741, 0.5973, 0.8192], ["Zr", 0.291, 0.8253, 0.8601], ["O", 0.5881, 0.2787, 0.845], ["Zr", 0.9714, 0.1467, 0.8154], ["Zr", 0.1538, 0.4886, 0.9323], ["O", 0.3221, 0.9656, 0.7174], ["O", 0.8151, 0.1904, 0.8314], ["O", 0.4602, 0.1836, 0.9146], ["Zr", 0.4651, 0.0615, 0.7514], ["O", 0.8245, 0.978, 0.7838], ["Zr", 0.2475, 0.2975, 0.7648], ["Y", 0.4843, 0.3512, 0.702], ["O", 0.0062, 0.9894, 0.8315], ["Zr", 0.386, 0.8228, 0.6977], ["O", 0.9977, 0.5145, 0.6648], ["Zr", 0.6338, 0.883, 0.7573], ["Y", 0.0164, 0.9483, 0.8797], ["Zr", 0.6017, 0.1314, 0.8222], ["O", 0.165, 0.837, 0.6665], ["Y", 0.9745, 0.6613, 0.6983], ["O", 0.3216, 0.1555, 0.9633], ["O", 0.1622, 0.3279, 0.9613], ["O", 0.4108, 0.0927, 0.7947], ["O", 0.023, 0.8657, 0.7188], ["O", 0.518, 0.5223, 0.6668], ["O", 0.6541, 0.8337, 0.9616], ["O", 0.8439, 0.6704, 0.9629], ["O", 0.312, 0.6595, 0.9632], ["O", 0.6086, 0.6974, 0.7734], ["Zr", 0.9304, 0.6289, 0.9272], ["O", 0.1717, 0.8424, 0.9627], ["O", 0.0388, 0.5385, 0.9016], ["O", 0.8213, 0.1627, 0.9605], ["O", 0.2354, 0.2475, 0.8138], ["O", 0.5088, 0.0019, 0.6651], ["O", 0.1827, 0.335, 0.6633], ["O", 0.8538, 0.9809, 0.9006], ["O", 0.4816, 0.9437, 0.8415], ["Zr", 0.8673, 0.3183, 0.7653], ["O", 0.9947, 0.0012, 0.9644], ["O", 0.4977, 0.001, 0.96], ["O", 0.8264, 0.682, 0.6659], ["O", 0.2753, 0.6348, 0.8496], ["O", 0.5889, 0.9983, 0.7207], ["O", 0.8419, 0.1839, 0.6646], ["O", 0.7823, 0.8835, 0.7263], ["O", 0.8954, 0.4924, 0.8461], ["Y", 0.4824, 0.771, 0.9305], ["O", 0.468, 0.471, 0.8589], ["O", 0.5817, 0.2379, 0.7252], ["Zr", 0.2176, 0.0411, 0.8172], ["Zr", 0.2974, 0.4651, 0.8377], ["O", 0.1851, 0.6591, 0.7182], ["O", 0.0225, 0.2625, 0.7765], ["O", 0.3476, 0.1745, 0.6648], ["Y", 0.3626, 0.3349, 0.9281], ["Zr", 0.6605, 0.5448, 0.7703], ["O", 0.0024, 0.5155, 0.9615], ["O", 0.668, 0.1162, 0.7754], ["O", 0.3247, 0.6704, 0.6642]]}, "structure_after_r2scan": {"lattice_angstrom": [[9.228, 5.328, 0.0], [-9.228, 5.328, 0.0], [0.0, 0.0, 43.695]], "sites_fractional": [["Si", 0.0007, 0.5017, 0.6271], ["Si", 0.166, 0.8325, 0.6276], ["Si", 0.0055, 0.0031, 0.6275], ["Si", 0.1722, 0.334, 0.6267], ["Si", 0.3336, 0.6673, 0.6262], ["Si", 0.3369, 0.169, 0.627], ["Si", 0.5034, 0.5051, 0.6283], ["Si", 0.6685, 0.8373, 0.6259], ["Si", 0.5013, 0.9991, 0.627], ["Si", 0.6661, 0.3331, 0.6282], ["Si", 0.8328, 0.6703, 0.6279], ["Si", 0.8389, 0.1707, 0.6273], ["C", 0.1667, 0.6677, 0.6127], ["C", 0.3343, 0.9999, 0.6136], ["C", 0.1705, 0.1677, 0.6123], ["C", 0.3371, 0.5024, 0.6129], ["C", 0.5006, 0.8345, 0.6122], ["C", 0.5024, 0.3369, 0.6137], ["C", 0.668, 0.6693, 0.6127], ["C", 0.8378, 0.0036, 0.6133], ["C", 0.6685, 0.1676, 0.6135], ["C", 0.8325, 0.5012, 0.6141], ["C", 0.0007, 0.8338, 0.6132], ["C", 0.0039, 0.3363, 0.613], ["Si", 0.1663, 0.6668, 0.5696], ["Si", 0.3331, 0.9995, 0.5699], ["Si", 0.1673, 0.1666, 0.5695], ["Si", 0.3343, 0.5004, 0.5697], ["Si", 0.4999, 0.8335, 0.5693], ["Si", 0.5003, 0.3342, 0.57], ["Si", 0.6667, 0.6667, 0.5696], ["Si", 0.8345, 0.0009, 0.5698], ["Si", 0.6669, 0.1668, 0.5699], ["Si", 0.8328, 0.5001, 0.5701], ["Si", 0.9999, 0.8331, 0.5699], ["Si", 0.0006, 0.3338, 0.5697], ["C", 0.1667, 0.5, 0.5553], ["C", 0.3333, 0.8333, 0.5553], ["C", 0.1667, 1.0, 0.5553], ["C", 0.3333, 0.3333, 0.5553], ["C", 0.5, 0.6667, 0.5553], ["C", 0.5, 0.1667, 0.5553], ["C", 0.6667, 0.5, 0.5553], ["C", 0.8333, 0.8333, 0.5553], ["C", 0.6667, 1.0, 0.5553], ["C", 0.8333, 0.3333, 0.5553], ["C", 0.0, 0.6667, 0.5553], ["C", 0.0, 0.1667, 0.5553], ["Si", 0.1667, 0.5, 0.5119], ["Si", 0.3333, 0.8333, 0.5119], ["Si", 0.1667, 1.0, 0.5119], ["Si", 0.3333, 0.3333, 0.5119], ["Si", 0.5, 0.6667, 0.5119], ["Si", 0.5, 0.1667, 0.5119], ["Si", 0.6667, 0.5, 0.5119], ["Si", 0.8333, 0.8333, 0.5119], ["Si", 0.6667, 1.0, 0.5119], ["Si", 0.8333, 0.3333, 0.5119], ["Si", 0.0, 0.6667, 0.5119], ["Si", 0.0, 0.1667, 0.5119], ["C", 0.1667, 0.6667, 0.4975], ["C", 0.3333, 0.0, 0.4975], ["C", 0.1667, 0.1667, 0.4975], ["C", 0.3333, 0.5, 0.4975], ["C", 0.5, 0.8333, 0.4975], ["C", 0.5, 0.3333, 0.4975], ["C", 0.6667, 0.6667, 0.4975], ["C", 0.8333, 0.0, 0.4975], ["C", 0.6667, 0.1667, 0.4975], ["C", 0.8333, 0.5, 0.4975], ["C", 0.0, 0.8333, 0.4975], ["C", 0.0, 0.3333, 0.4975], ["Si", 0.1667, 0.6667, 0.4543], ["Si", 0.3333, 0.0, 0.4543], ["Si", 0.1667, 0.1667, 0.4543], ["Si", 0.3333, 0.5, 0.4543], ["Si", 0.5, 0.8333, 0.4543], ["Si", 0.5, 0.3333, 0.4543], ["Si", 0.6667, 0.6667, 0.4543], ["Si", 0.8333, 0.0, 0.4543], ["Si", 0.6667, 0.1667, 0.4543], ["Si", 0.8333, 0.5, 0.4543], ["Si", 0.0, 0.8333, 0.4543], ["Si", 0.0, 0.3333, 0.4543], ["C", 1.0, 0.5, 0.44], ["C", 0.1667, 0.8333, 0.44], ["C", 0.0, 0.0, 0.44], ["C", 0.1667, 0.3333, 0.44], ["C", 0.3333, 0.6667, 0.44], ["C", 0.3333, 0.1667, 0.44], ["C", 0.5, 0.5, 0.44], ["C", 0.6667, 0.8333, 0.44], ["C", 0.5, 1.0, 0.44], ["C", 0.6667, 0.3333, 0.44], ["C", 0.8333, 0.6667, 0.44], ["C", 0.8333, 0.1667, 0.44], ["Si", 1.0, 0.5, 0.3967], ["Si", 0.1667, 0.8333, 0.3967], ["Si", 0.0, 0.0, 0.3967], ["Si", 0.1667, 0.3333, 0.3967], ["Si", 0.3333, 0.6667, 0.3967], ["Si", 0.3333, 0.1667, 0.3967], ["Si", 0.5, 0.5, 0.3967], ["Si", 0.6667, 0.8333, 0.3967], ["Si", 0.5, 1.0, 0.3967], ["Si", 0.6667, 0.3333, 0.3967], ["Si", 0.8333, 0.6667, 0.3967], ["Si", 0.8333, 0.1667, 0.3967], ["C", 0.1667, 0.6667, 0.3822], ["C", 0.3333, 0.0, 0.3822], ["C", 0.1667, 0.1667, 0.3822], ["C", 0.3333, 0.5, 0.3822], ["C", 0.5, 0.8333, 0.3822], ["C", 0.5, 0.3333, 0.3822], ["C", 0.6667, 0.6667, 0.3822], ["C", 0.8333, 0.0, 0.3822], ["C", 0.6667, 0.1667, 0.3822], ["C", 0.8333, 0.5, 0.3822], ["C", 0.0, 0.8333, 0.3822], ["C", 0.0, 0.3333, 0.3822], ["H", 0.1667, 0.6667, 0.3578], ["H", 0.3333, 0.0, 0.3578], ["H", 0.1667, 0.1667, 0.3578], ["H", 0.3333, 0.5, 0.3578], ["H", 0.5, 0.8333, 0.3578], ["H", 0.5, 0.3333, 0.3578], ["H", 0.6667, 0.6667, 0.3578], ["H", 0.8333, 0.0, 0.3578], ["H", 0.6667, 0.1667, 0.3578], ["H", 0.8333, 0.5, 0.3578], ["H", 0.0, 0.8333, 0.3578], ["H", 0.0, 0.3333, 0.3578], ["Si", 0.9977, 0.5012, 0.9998], ["Si", 0.1657, 0.8333, 0.0006], ["Si", 0.9975, 0.9971, 0.0013], ["Si", 0.1653, 0.3297, 0.0001], ["Si", 0.3279, 0.6631, 0.0007], ["Si", 0.3302, 0.1627, 0.0006], ["Si", 0.4982, 0.4974, 0.9986], ["Si", 0.664, 0.8312, 0.9986], ["Si", 0.4965, 0.997, 0.9992], ["Si", 0.6669, 0.3352, 0.0002], ["Si", 0.8328, 0.667, 0.9999], ["Si", 0.8293, 0.1635, 0.9992], ["C", 0.1636, 0.6655, 0.0146], ["C", 0.3329, 0.9983, 0.0146], ["C", 0.1652, 0.1652, 0.0148], ["C", 0.3312, 0.4977, 0.014], ["C", 0.4967, 0.8312, 0.0136], ["C", 0.4985, 0.3314, 0.0139], ["C", 0.6648, 0.6652, 0.0134], ["C", 0.8299, 0.9984, 0.0142], ["C", 0.664, 0.165, 0.0134], ["C", 0.8324, 0.4998, 0.0144], ["C", 0.999, 0.8319, 0.0149], ["C", 0.9977, 0.3321, 0.013], ["Si", 0.1659, 0.6664, 0.0577], ["Si", 0.3335, 0.9997, 0.0577], ["Si", 0.1666, 0.1667, 0.0578], ["Si", 0.3331, 0.4994, 0.0573], ["Si", 0.4994, 0.8331, 0.0572], ["Si", 0.4998, 0.3331, 0.0573], ["Si", 0.6662, 0.6664, 0.0569], ["Si", 0.8323, 0.9996, 0.0574], ["Si", 0.6659, 0.166, 0.0572], ["Si", 0.8332, 0.5001, 0.0576], ["Si", 0.9997, 0.8329, 0.0577], ["Si", 0.9995, 0.333, 0.0571], ["C", 0.1667, 0.5, 0.0719], ["C", 0.3333, 0.8333, 0.0719], ["C", 0.1667, 1.0, 0.0719], ["C", 0.3333, 0.3333, 0.0719], ["C", 0.5, 0.6667, 0.0719], ["C", 0.5, 0.1667, 0.0719], ["C", 0.6667, 0.5, 0.0719], ["C", 0.8333, 0.8333, 0.0719], ["C", 0.6667, 1.0, 0.0719], ["C", 0.8333, 0.3333, 0.0719], ["C", 0.0, 0.6667, 0.0719], ["C", 0.0, 0.1667, 0.0719], ["Si", 0.1667, 0.5, 0.1152], ["Si", 0.3333, 0.8333, 0.1152], ["Si", 0.1667, 1.0, 0.1152], ["Si", 0.3333, 0.3333, 0.1152], ["Si", 0.5, 0.6667, 0.1152], ["Si", 0.5, 0.1667, 0.1152], ["Si", 0.6667, 0.5, 0.1152], ["Si", 0.8333, 0.8333, 0.1152], ["Si", 0.6667, 1.0, 0.1152], ["Si", 0.8333, 0.3333, 0.1152], ["Si", 0.0, 0.6667, 0.1152], ["Si", 0.0, 0.1667, 0.1152], ["C", 0.1667, 0.6667, 0.1297], ["C", 0.3333, 0.0, 0.1297], ["C", 0.1667, 0.1667, 0.1297], ["C", 0.3333, 0.5, 0.1297], ["C", 0.5, 0.8333, 0.1297], ["C", 0.5, 0.3333, 0.1297], ["C", 0.6667, 0.6667, 0.1297], ["C", 0.8333, 0.0, 0.1297], ["C", 0.6667, 0.1667, 0.1297], ["C", 0.8333, 0.5, 0.1297], ["C", 0.0, 0.8333, 0.1297], ["C", 0.0, 0.3333, 0.1297], ["Si", 0.1667, 0.6667, 0.1729], ["Si", 0.3333, 0.0, 0.1729], ["Si", 0.1667, 0.1667, 0.1729], ["Si", 0.3333, 0.5, 0.1729], ["Si", 0.5, 0.8333, 0.1729], ["Si", 0.5, 0.3333, 0.1729], ["Si", 0.6667, 0.6667, 0.1729], ["Si", 0.8333, 0.0, 0.1729], ["Si", 0.6667, 0.1667, 0.1729], ["Si", 0.8333, 0.5, 0.1729], ["Si", 0.0, 0.8333, 0.1729], ["Si", 0.0, 0.3333, 0.1729], ["C", 1.0, 0.5, 0.1872], ["C", 0.1667, 0.8333, 0.1872], ["C", 0.0, 0.0, 0.1872], ["C", 0.1667, 0.3333, 0.1872], ["C", 0.3333, 0.6667, 0.1872], ["C", 0.3333, 0.1667, 0.1872], ["C", 0.5, 0.5, 0.1872], ["C", 0.6667, 0.8333, 0.1872], ["C", 0.5, 1.0, 0.1872], ["C", 0.6667, 0.3333, 0.1872], ["C", 0.8333, 0.6667, 0.1872], ["C", 0.8333, 0.1667, 0.1872], ["Si", 1.0, 0.5, 0.2305], ["Si", 0.1667, 0.8333, 0.2305], ["Si", 0.0, 0.0, 0.2305], ["Si", 0.1667, 0.3333, 0.2305], ["Si", 0.3333, 0.6667, 0.2305], ["Si", 0.3333, 0.1667, 0.2305], ["Si", 0.5, 0.5, 0.2305], ["Si", 0.6667, 0.8333, 0.2305], ["Si", 0.5, 1.0, 0.2305], ["Si", 0.6667, 0.3333, 0.2305], ["Si", 0.8333, 0.6667, 0.2305], ["Si", 0.8333, 0.1667, 0.2305], ["C", 0.1667, 0.6667, 0.2449], ["C", 0.3333, 0.0, 0.2449], ["C", 0.1667, 0.1667, 0.2449], ["C", 0.3333, 0.5, 0.2449], ["C", 0.5, 0.8333, 0.2449], ["C", 0.5, 0.3333, 0.2449], ["C", 0.6667, 0.6667, 0.2449], ["C", 0.8333, 0.0, 0.2449], ["C", 0.6667, 0.1667, 0.2449], ["C", 0.8333, 0.5, 0.2449], ["C", 0.0, 0.8333, 0.2449], ["C", 0.0, 0.3333, 0.2449], ["H", 0.1667, 0.6667, 0.2694], ["H", 0.3333, 0.0, 0.2694], ["H", 0.1667, 0.1667, 0.2694], ["H", 0.3333, 0.5, 0.2694], ["H", 0.5, 0.8333, 0.2694], ["H", 0.5, 0.3333, 0.2694], ["H", 0.6667, 0.6667, 0.2694], ["H", 0.8333, 0.0, 0.2694], ["H", 0.6667, 0.1667, 0.2694], ["H", 0.8333, 0.5, 0.2694], ["H", 0.0, 0.8333, 0.2694], ["H", 0.0, 0.3333, 0.2694], ["Zr", 0.6322, 0.1808, 0.934], ["O", 0.8688, 0.3032, 0.7216], ["O", 0.6807, 0.5519, 0.7227], ["Zr", 0.6574, 0.4592, 0.8572], ["Zr", 0.1779, 0.0191, 0.6932], ["O", 0.7577, 0.22, 0.8975], ["Zr", 0.9552, 0.1069, 0.9337], ["O", 0.763, 0.4044, 0.7815], ["O", 0.6803, 0.3407, 0.9622], ["Zr", 0.933, 0.3418, 0.8728], ["O", 0.0662, 0.8003, 0.9071], ["O", 0.2231, 0.427, 0.7363], ["O", 0.6544, 0.3175, 0.6665], ["O", 0.4935, 0.7107, 0.7173], ["O", 0.7589, 0.5394, 0.8978], ["O", 0.2522, 0.1922, 0.7217], ["O", 0.0761, 0.3032, 0.8474], ["Zr", 0.9428, 0.5974, 0.8081], ["O", 0.1275, 0.782, 0.8208], ["Zr", 0.2488, 0.5982, 0.7615], ["O", 0.3403, 0.5309, 0.9125], ["O", 0.1249, 0.0416, 0.7732], ["O", 0.3021, 0.4889, 0.793], ["O", 0.4055, 0.8174, 0.7635], ["Y", 0.09, 0.4029, 0.6952], ["O", 0.0441, 0.518, 0.7785], ["O", 0.1603, 0.0979, 0.9131], ["O", 0.0452, 0.2936, 0.9078], ["O", 0.4565, 0.3623, 0.762], ["Zr", 0.9339, 0.8853, 0.7578], ["Zr", 0.6815, 0.167, 0.6919], ["O", 0.8917, 0.6932, 0.7712], ["O", 0.4881, 0.4854, 0.9617], ["O", 0.3514, 0.8499, 0.9053], ["O", 0.6655, 0.8382, 0.6631], ["O", 0.0263, 0.0085, 0.6646], ["O", 0.2459, 0.9892, 0.861], ["Zr", 0.664, 0.7069, 0.6947], ["Zr", 0.2659, 0.9798, 0.9287], ["O", 0.7351, 0.5792, 0.8195], ["Zr", 0.2829, 0.805, 0.861], ["O", 0.5819, 0.2571, 0.8449], ["Zr", 0.9673, 0.1283, 0.8155], ["Zr", 0.153, 0.481, 0.9325], ["O", 0.3155, 0.9489, 0.7175], ["O", 0.8097, 0.1718, 0.8306], ["O", 0.4607, 0.1745, 0.9146], ["Zr", 0.4584, 0.0464, 0.7513], ["O", 0.8202, 0.9618, 0.784], ["Zr", 0.2423, 0.2817, 0.7653], ["Y", 0.4799, 0.3433, 0.7018], ["O", 0.0021, 0.9721, 0.8322], ["Zr", 0.386, 0.8093, 0.6981], ["O", 0.9999, 0.5069, 0.6649], ["Zr", 0.6286, 0.8674, 0.7575], ["Y", 0.0123, 0.9351, 0.8807], ["Zr", 0.5938, 0.1071, 0.8229], ["O", 0.1614, 0.83, 0.666], ["Y", 0.982, 0.6568, 0.6975], ["O", 0.3223, 0.1513, 0.9633], ["O", 0.1604, 0.3221, 0.9615], ["O", 0.4046, 0.0699, 0.7952], ["O", 0.0202, 0.8565, 0.7186], ["O", 0.5181, 0.5161, 0.6665], ["O", 0.6545, 0.832, 0.9616], ["O", 0.8434, 0.6657, 0.9627], ["O", 0.3128, 0.6532, 0.9629], ["O", 0.6005, 0.6823, 0.7743], ["Zr", 0.9232, 0.6138, 0.9277], ["O", 0.1729, 0.8396, 0.9631], ["O", 0.033, 0.5248, 0.9017], ["O", 0.8217, 0.159, 0.9607], ["O", 0.2293, 0.2295, 0.8144], ["O", 0.5071, 0.9953, 0.6652], ["O", 0.1823, 0.333, 0.6635], ["O", 0.8519, 0.9713, 0.9014], ["O", 0.4752, 0.92, 0.8426], ["Zr", 0.8584, 0.2986, 0.7665], ["O", 0.9943, 0.9965, 0.9644], ["O", 0.496, 0.9987, 0.9603], ["O", 0.827, 0.6757, 0.666], ["O", 0.2642, 0.6127, 0.8505], ["O", 0.5847, 0.9864, 0.7208], ["O", 0.844, 0.1838, 0.6651], ["O", 0.7789, 0.8709, 0.7268], ["O", 0.8889, 0.4746, 0.8459], ["Y", 0.4839, 0.7562, 0.93], ["O", 0.4628, 0.4507, 0.8591], ["O", 0.5711, 0.2225, 0.7245], ["Zr", 0.2137, 0.0235, 0.8179], ["Zr", 0.291, 0.446, 0.8383], ["O", 0.1797, 0.6416, 0.7181], ["O", 0.0169, 0.2449, 0.7766], ["O", 0.3445, 0.1682, 0.6648], ["Y", 0.3632, 0.3263, 0.9283], ["Zr", 0.654, 0.5302, 0.7707], ["O", 0.0027, 0.51, 0.9615], ["O", 0.6589, 0.0958, 0.7757], ["O", 0.3297, 0.6711, 0.6635]]}, "definitions": "The barrier for holes is the channel's valence edge less the insulator's, and that for electrons is the insulator's conduction edge less the channel's. By our own rule, the glass's valence edge passes over one filled level for every 20 anions, which in oxides usually puts it 0.2 to 0.7 eV under the highest, and with nitrogen can put it further. Its conduction edge passes over up to as many empty levels that are spread over fewer than ten atoms.", "run_times": ["r²SCAN and HSE06 on the channel's crystal (8 atoms): 8 s on 16 vCPUs (Intel Xeon).", "melt, quench and vibrations of the glass with PET-MAD, 6 runs (87 atoms): 726 to 2,023 s each on 4 vCPUs (AMD EPYC, Intel Xeon).", "r²SCAN relaxation of the glass in the DFT code, 6 runs (87 atoms): 100 to 357 s each on 16 vCPUs (AMD EPYC, Intel Xeon).", "levels of the glass in the DFT code, once with HSE06 and twice with dielectric-dependent PBE0, 6 runs (87 atoms): 132 to 382 s each on 16 vCPUs (AMD EPYC).", "melt and quench of the insulator on the channel with PET-MAD, 10 runs (267 atoms): 751 to 1,616 s each on 16 vCPUs (AMD EPYC, Intel Xeon).", "r²SCAN relaxation of the stack in the DFT code, 10 runs (363 atoms): 174 to 287 s each on 16 vCPUs (AMD EPYC, Intel Xeon)."]}